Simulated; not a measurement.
{"material": "amorphous Hf₀.₈Si₀.₂O₂ on SiGe", "family": "amorphous insulators on silicon, germanium and other cubic channels", "design": {"channel": "SiGe", "host": "Hf", "guest": "Si", "share": 0.2, "nitrogen": 0}, "what": "one periodic stack of amorphous Hf₀.₈Si₀.₂O₂ and SiGe(001), with two interfaces", "formula": "Hf32Ge44O96Si52", "method": "A stack is periodic, with two abrupt interfaces on SiGe(001), and has no native oxide, interlayer, hydrogen or fixed charge. The insulator has just enough extra anions to take the electrons of the faces' cut bonds. The channel is an unstrained, ordered cell of eight atoms, and not a random alloy. The insulator was melted and quenched between the faces by the learned potential PET-MAD, with every mass set to 25 u, under restraints that keep the channel whole, its back bonds free of anions, the anions apart and the film unpolarised. Then r²SCAN relaxed it for up to about eight steps at one k-point, with the channel's inner planes held, and lined up the two sides by the potentials at their atoms. The insulator's edges are medians over 6 cells of the glass alone, which PET-MAD quenched and r²SCAN relaxed. They are from PBE0 with 1/ε∞ of exact exchange, in one snapshot of PET-MAD's zero-point and 300 K vibrations. The channel's edges are HSE06's at r²SCAN's lattice, with the valence edge raised as spin–orbit coupling raises r²SCAN's. The code is our DFT code, but for the channel's lattice and spin–orbit shift and the glass's ε∞, which are VASP's.", "check_against_measurements": {"summary": "This method failed its check, against internal photoemission from one group on 12 channels and photoemission from seven groups on silicon. Between channels, a change in the insulator's conduction edge over the channel's valence edge was 0.68 eV off (root mean square), where 0.5 was allowed and predicting no change gives 0.70. A change of insulator was 0.69 eV off for electrons, against 0.64, and 0.87 for holes, against 0.92. Without silica, both were about twice as far off as predicting no change. Against internal photoemission, the conduction edges of insulators other than silica lay 0.5 eV too low on silicon, on average, and 0.5 eV too high on germanium. Barriers for holes were 0.7 eV too high on average, and Al₂O₃'s and HfO₂'s on silicon 0.9 to 2.3 eV too high. Nine of the alloy channels weren't compared, SiGe among them. The channel's gap, which the barrier for electrons subtracts, is unchecked, as are the density, the permittivity and the bonds.", "properties": {}}, "caveats": ["The potential feels no long-range field, and it sets where the ions near the interface end up, and so the interface's dipole. Melting eight pairs again in r²SCAN moved their mean barriers by up to 0.7 eV, and the standard errors leave that out.", "A stack has a gap if r²SCAN gives it over 0.3 eV at its one k-point. The others are averaged in, and the mean is unsound if they are the majority.", "By our own rule, a cell is partly crystallised if its cations' strongest Bragg peak is over half a perfect crystal's. Glassy ones have 0.15 to 0.4 of it, and some lie between.", "The hybrid's gaps of these glasses can miss those of real films by about 2 eV either way. Silica's is 9.9 eV against a measured 8.9 (Afanas'ev and Stesmans, 2000)."], "this_stack": {"electron_barrier_ev": 1.793, "hole_barrier_ev": 3.924, "r2scan_gap_at_one_k_point_ev": 0.825}, "mean_of_all_stacks": {"electron_barrier_ev": 2.363, "hole_barrier_ev": 3.356, "percent_with_a_gap": 100.0}, "partly_crystallised": false, "strongest_bragg_peak_of_the_cations": 0.309, "mean_atom_of_the_channel_faces": {"bonds_to_insulator_anions": 2.125, "bonds_to_insulator_cations": 0.0, "bonds_along_the_face": 0.0, "share_with_under_four_bonds": 0.0}, "largest_force_left_ev_angstrom": 0.077, "quench_ps": 13.8, "structure_from_learned_potential": {"lattice_angstrom": [[11.106, 0.0, 0.0], [0.0, 11.106, 0.0], [0.0, 0.0, 30.284]], "sites_fractional": [["Si", 0.9873, 0.9847, 0.457], ["Ge", 0.2726, 0.252, 0.4487], ["Si", 0.0797, 0.4993, 0.4864], ["Ge", 0.2394, 0.728, 0.4567], ["Si", 0.5373, 0.0082, 0.4681], ["Ge", 0.7371, 0.2299, 0.4591], ["Si", 0.4748, 0.4761, 0.459], ["Ge", 0.7877, 0.7682, 0.4565], ["Si", 0.1133, 0.3823, 0.4183], ["Ge", 0.3992, 0.1054, 0.4135], ["Si", 0.1256, 0.8757, 0.4132], ["Ge", 0.3797, 0.6167, 0.4108], ["Si", 0.6229, 0.377, 0.4153], ["Ge", 0.8794, 0.1213, 0.4115], ["Si", 0.6295, 0.8745, 0.4151], ["Ge", 0.9014, 0.6081, 0.4162], ["Si", 0.0027, 0.2532, 0.3688], ["Ge", 0.2506, 0.0002, 0.3678], ["Si", 0.0033, 0.7487, 0.3675], ["Ge", 0.2418, 0.4971, 0.3674], ["Si", 0.5069, 0.249, 0.368], ["Ge", 0.7453, 0.0001, 0.3664], ["Si", 0.5052, 0.7504, 0.3685], ["Ge", 0.75, 0.5059, 0.3694], ["Si", 0.1223, 0.125, 0.3209], ["Ge", 0.3778, 0.375, 0.3209], ["Si", 0.1223, 0.625, 0.3209], ["Ge", 0.3778, 0.875, 0.3209], ["Si", 0.6223, 0.125, 0.3209], ["Ge", 0.8778, 0.375, 0.3209], ["Si", 0.6223, 0.625, 0.3209], ["Ge", 0.8778, 0.875, 0.3209], ["Si", 0.0027, 0.0, 0.275], ["Ge", 0.2472, 0.25, 0.275], ["Si", 0.0027, 0.5, 0.275], ["Ge", 0.2472, 0.75, 0.275], ["Si", 0.5027, 0.0, 0.275], ["Ge", 0.7472, 0.25, 0.275], ["Si", 0.5027, 0.5, 0.275], ["Ge", 0.7472, 0.75, 0.275], ["Si", 0.1223, 0.375, 0.2292], ["Ge", 0.3778, 0.125, 0.2292], ["Si", 0.1223, 0.875, 0.2292], ["Ge", 0.3778, 0.625, 0.2292], ["Si", 0.6223, 0.375, 0.2292], ["Ge", 0.8778, 0.125, 0.2292], ["Si", 0.6223, 0.875, 0.2292], ["Ge", 0.8778, 0.625, 0.2292], ["Si", 0.0027, 0.25, 0.1834], ["Ge", 0.2472, 0.0, 0.1834], ["Si", 0.0027, 0.75, 0.1834], ["Ge", 0.2472, 0.5, 0.1834], ["Si", 0.5027, 0.25, 0.1834], ["Ge", 0.7472, 0.0, 0.1834], ["Si", 0.5027, 0.75, 0.1834], ["Ge", 0.7472, 0.5, 0.1834], ["Si", 0.1223, 0.125, 0.1375], ["Ge", 0.3778, 0.375, 0.1375], ["Si", 0.1223, 0.625, 0.1375], ["Ge", 0.3778, 0.875, 0.1375], ["Si", 0.6223, 0.125, 0.1375], ["Ge", 0.8778, 0.375, 0.1375], ["Si", 0.6223, 0.625, 0.1375], ["Ge", 0.8778, 0.875, 0.1375], ["Si", 0.0013, 0.9993, 0.0902], ["Ge", 0.2455, 0.2521, 0.0914], ["Si", 0.9976, 0.5026, 0.0925], ["Ge", 0.2501, 0.7498, 0.0907], ["Si", 0.4975, 0.0047, 0.0923], ["Ge", 0.7528, 0.2457, 0.0916], ["Si", 0.5052, 0.5007, 0.0908], ["Ge", 0.7485, 0.7484, 0.0901], ["Si", 0.1074, 0.37, 0.0484], ["Ge", 0.3818, 0.1354, 0.0446], ["Si", 0.1206, 0.8723, 0.0445], ["Ge", 0.3853, 0.628, 0.0448], ["Si", 0.6283, 0.3725, 0.0472], ["Ge", 0.8823, 0.1262, 0.0429], ["Si", 0.6168, 0.878, 0.0491], ["Ge", 0.8832, 0.6268, 0.0428], ["Si", 0.0, 0.2516, 0.9945], ["Ge", 0.2201, 0.0351, 0.0042], ["Si", 0.0358, 0.7201, 0.9978], ["Ge", 0.2332, 0.5035, 0.0088], ["Si", 0.5326, 0.2356, 0.0002], ["Ge", 0.7275, 0.0146, 0.003], ["Si", 0.4964, 0.7698, 0.9999], ["Ge", 0.7725, 0.4726, 0.9987], ["O", 0.3869, 0.4392, 0.6967], ["O", 0.75, 0.131, 0.7019], ["O", 0.9866, 0.1752, 0.6606], ["Hf", 0.4808, 0.8918, 0.7387], ["Hf", 0.3856, 0.8411, 0.5544], ["O", 0.3977, 0.8677, 0.9803], ["O", 0.4021, 0.9735, 0.7914], ["O", 0.8231, 0.2812, 0.8601], ["O", 0.0317, 0.6303, 0.8058], ["O", 0.7364, 0.4804, 0.9392], ["O", 0.4982, 0.3271, 0.559], ["Hf", 0.5357, 0.5599, 0.5694], ["O", 0.722, 0.7493, 0.5093], ["O", 0.2574, 0.1983, 0.5066], ["Si", 0.5043, 0.0132, 0.635], ["Hf", 0.1541, 0.095, 0.5474], ["Si", 0.3501, 0.913, 0.9316], ["O", 0.495, 0.1173, 0.5979], ["Si", 0.9098, 0.7036, 0.6273], ["O", 0.1298, 0.984, 0.6483], ["O", 0.2617, 0.6344, 0.8224], ["O", 0.1498, 0.5037, 0.6504], ["O", 0.0536, 0.3169, 0.8661], ["O", 0.2061, 0.2513, 0.5875], ["Si", 0.5593, 0.2495, 0.5979], ["O", 0.7498, 0.4084, 0.6744], ["Hf", 0.3141, 0.3513, 0.5437], ["O", 0.4305, 0.7312, 0.7683], ["O", 0.2275, 0.2675, 0.6812], ["O", 0.6199, 0.5727, 0.7366], ["Si", 0.3944, 0.392, 0.9317], ["O", 0.0159, 0.3673, 0.6983], ["O", 0.755, 0.0069, 0.5494], ["O", 0.5607, 0.2935, 0.7318], ["Si", 0.0001, 0.0411, 0.6388], ["Hf", 0.947, 0.232, 0.8131], ["O", 0.9994, 0.0018, 0.9136], ["Hf", 0.4899, 0.0321, 0.8442], ["O", 0.7051, 0.739, 0.7952], ["O", 0.87, 0.7877, 0.5866], ["O", 0.6247, 0.1306, 0.9856], ["Hf", 0.8539, 0.2822, 0.6958], ["O", 0.7636, 0.947, 0.9526], ["O", 0.8202, 0.2911, 0.7603], ["Hf", 0.108, 0.1284, 0.9035], ["O", 0.2454, 0.0151, 0.9429], ["O", 0.5185, 0.3048, 0.6457], ["Si", 0.0955, 0.6099, 0.6854], ["O", 0.6465, 0.9529, 0.8453], ["O", 0.2851, 0.4032, 0.9668], ["O", 0.377, 0.3687, 0.475], ["O", 0.6357, 0.9488, 0.6326], ["O", 0.546, 0.744, 0.5712], ["O", 0.7728, 0.7153, 0.8988], ["O", 0.1786, 0.8818, 0.7845], ["Hf", 0.7668, 0.6893, 0.7278], ["O", 0.2411, 0.9525, 0.5596], ["O", 0.5206, 0.5662, 0.6408], ["O", 0.5054, 0.6852, 0.8615], ["Hf", 0.5819, 0.452, 0.6894], ["Hf", 0.7138, 0.8409, 0.5638], ["O", 0.9438, 0.5259, 0.8753], ["Hf", 0.1164, 0.4875, 0.8443], ["O", 0.7045, 0.2329, 0.5974], ["Hf", 0.8325, 0.1579, 0.5621], ["O", 0.9773, 0.7712, 0.9534], ["O", 0.3537, 0.4888, 0.5866], ["O", 0.9479, 0.4997, 0.509], ["Hf", 0.0949, 0.3216, 0.6376], ["O", 0.2275, 0.6868, 0.6935], ["Hf", 0.7749, 0.9177, 0.8027], ["O", 0.0415, 0.0621, 0.4982], ["O", 0.3977, 0.9204, 0.623], ["O", 0.4947, 0.3077, 0.956], ["O", 0.3108, 0.7513, 0.5081], ["O", 0.8368, 0.8606, 0.7397], ["O", 0.888, 0.9624, 0.653], ["O", 0.9485, 0.3154, 0.5917], ["Hf", 0.846, 0.6495, 0.838], ["O", 0.2888, 0.7998, 0.9076], ["O", 0.1363, 0.6194, 0.986], ["O", 0.575, 0.706, 0.9622], ["Hf", 0.2433, 0.8473, 0.6522], ["Si", 0.9894, 0.5457, 0.7629], ["Hf", 0.8926, 0.3743, 0.9065], ["Hf", 0.2096, 0.0609, 0.7943], ["O", 0.4745, 0.4556, 0.8097], ["O", 0.4884, 0.9455, 0.5133], ["O", 0.5041, 0.5409, 0.5053], ["O", 0.802, 0.7217, 0.6633], ["O", 0.9935, 0.2414, 0.9381], ["O", 0.8253, 0.0932, 0.7999], ["O", 0.8894, 0.3676, 0.9826], ["Hf", 0.6747, 0.1783, 0.7666], ["O", 0.8423, 0.5668, 0.7741], ["O", 0.5463, 0.1921, 0.8178], ["O", 0.9955, 0.075, 0.5854], ["O", 0.3617, 0.3255, 0.8863], ["O", 0.4744, 0.0674, 0.6848], ["O", 0.4508, 0.5248, 0.9199], ["Hf", 0.629, 0.6114, 0.9084], ["O", 0.0101, 0.4062, 0.7845], ["O", 0.0712, 0.095, 0.8386], ["O", 0.9214, 0.566, 0.6096], ["O", 0.8101, 0.2681, 0.5117], ["Hf", 0.4069, 0.243, 0.698], ["Hf", 0.7421, 0.9495, 0.6906], ["Hf", 0.8781, 0.8687, 0.9139], ["O", 0.1396, 0.5402, 0.739], ["O", 0.6906, 0.5474, 0.8473], ["Hf", 0.5602, 0.608, 0.8024], ["O", 0.8916, 0.8353, 0.8441], ["O", 0.2034, 0.5318, 0.897], ["O", 0.0851, 0.1824, 0.7634], ["Hf", 0.3892, 0.3046, 0.8219], ["O", 0.8924, 0.8848, 0.4741], ["O", 0.6249, 0.1224, 0.4788], ["Hf", 0.3343, 0.6446, 0.8825], ["Hf", 0.3361, 0.5613, 0.6455], ["O", 0.3215, 0.8823, 0.7094], ["O", 0.0486, 0.7233, 0.6493], ["O", 0.6199, 0.8099, 0.7086], ["Hf", 0.8655, 0.457, 0.5639], ["O", 0.3074, 0.7188, 0.6109], ["O", 0.453, 0.9782, 0.9047], ["O", 0.6343, 0.9999, 0.7556], ["O", 0.3225, 0.2136, 0.7585], ["O", 0.2311, 0.3844, 0.8049], ["Hf", 0.247, 0.7278, 0.7664], ["O", 0.1736, 0.4422, 0.5216], ["O", 0.1205, 0.1519, 0.9878], ["Hf", 0.1619, 0.3354, 0.7437], ["O", 0.6965, 0.4996, 0.57], ["O", 0.9623, 0.6133, 0.713], ["O", 0.1157, 0.6352, 0.4733], ["O", 0.3066, 0.125, 0.8451]]}, "structure_after_r2scan": {"lattice_angstrom": [[11.106, 0.0, 0.0], [0.0, 11.106, 0.0], [0.0, 0.0, 30.284]], "sites_fractional": [["Si", 0.9876, 0.9801, 0.4551], ["Ge", 0.275, 0.2476, 0.4474], ["Si", 0.0829, 0.4942, 0.4835], ["Ge", 0.2375, 0.7256, 0.4553], ["Si", 0.5394, 0.0048, 0.4653], ["Ge", 0.7371, 0.2279, 0.4581], ["Si", 0.4743, 0.4727, 0.4577], ["Ge", 0.7917, 0.7608, 0.4532], ["Si", 0.118, 0.3774, 0.4178], ["Ge", 0.3997, 0.1026, 0.4123], ["Si", 0.1262, 0.8722, 0.4121], ["Ge", 0.38, 0.616, 0.4105], ["Si", 0.625, 0.3757, 0.415], ["Ge", 0.8802, 0.1209, 0.4113], ["Si", 0.633, 0.8686, 0.4148], ["Ge", 0.9051, 0.599, 0.4146], ["Si", 0.0024, 0.253, 0.3682], ["Ge", 0.2495, 0.9985, 0.3668], ["Si", 0.0002, 0.7461, 0.3669], ["Ge", 0.2423, 0.4956, 0.3667], ["Si", 0.5068, 0.2485, 0.3674], ["Ge", 0.745, 0.9988, 0.3661], ["Si", 0.5049, 0.7501, 0.3677], ["Ge", 0.7496, 0.5059, 0.3681], ["Si", 0.1223, 0.125, 0.3209], ["Ge", 0.3778, 0.375, 0.3209], ["Si", 0.1223, 0.625, 0.3209], ["Ge", 0.3778, 0.875, 0.3209], ["Si", 0.6223, 0.125, 0.3209], ["Ge", 0.8778, 0.375, 0.3209], ["Si", 0.6223, 0.625, 0.3209], ["Ge", 0.8778, 0.875, 0.3209], ["Si", 0.0027, 0.0, 0.275], ["Ge", 0.2472, 0.25, 0.275], ["Si", 0.0027, 0.5, 0.275], ["Ge", 0.2472, 0.75, 0.275], ["Si", 0.5027, 0.0, 0.275], ["Ge", 0.7472, 0.25, 0.275], ["Si", 0.5027, 0.5, 0.275], ["Ge", 0.7472, 0.75, 0.275], ["Si", 0.1223, 0.375, 0.2292], ["Ge", 0.3778, 0.125, 0.2292], ["Si", 0.1223, 0.875, 0.2292], ["Ge", 0.3778, 0.625, 0.2292], ["Si", 0.6223, 0.375, 0.2292], ["Ge", 0.8778, 0.125, 0.2292], ["Si", 0.6223, 0.875, 0.2292], ["Ge", 0.8778, 0.625, 0.2292], ["Si", 0.0027, 0.25, 0.1834], ["Ge", 0.2472, 0.0, 0.1834], ["Si", 0.0027, 0.75, 0.1834], ["Ge", 0.2472, 0.5, 0.1834], ["Si", 0.5027, 0.25, 0.1834], ["Ge", 0.7472, 0.0, 0.1834], ["Si", 0.5027, 0.75, 0.1834], ["Ge", 0.7472, 0.5, 0.1834], ["Si", 0.1223, 0.125, 0.1375], ["Ge", 0.3778, 0.375, 0.1375], ["Si", 0.1223, 0.625, 0.1375], ["Ge", 0.3778, 0.875, 0.1375], ["Si", 0.6223, 0.125, 0.1375], ["Ge", 0.8778, 0.375, 0.1375], ["Si", 0.6223, 0.625, 0.1375], ["Ge", 0.8778, 0.875, 0.1375], ["Si", 0.0005, 0.9996, 0.0902], ["Ge", 0.2456, 0.2522, 0.0912], ["Si", 0.9966, 0.5021, 0.092], ["Ge", 0.2503, 0.7502, 0.0905], ["Si", 0.497, 0.0047, 0.092], ["Ge", 0.7529, 0.246, 0.0915], ["Si", 0.5044, 0.5013, 0.0909], ["Ge", 0.7477, 0.7494, 0.0903], ["Si", 0.1073, 0.3692, 0.0476], ["Ge", 0.382, 0.1359, 0.0434], ["Si", 0.1195, 0.8726, 0.0439], ["Ge", 0.3842, 0.6265, 0.0436], ["Si", 0.6277, 0.3728, 0.0469], ["Ge", 0.8809, 0.1254, 0.0419], ["Si", 0.6163, 0.8779, 0.0482], ["Ge", 0.8802, 0.6277, 0.0422], ["Si", 0.9986, 0.2518, 0.994], ["Ge", 0.2194, 0.0356, 0.0043], ["Si", 0.0338, 0.7202, 0.9979], ["Ge", 0.2305, 0.5038, 0.008], ["Si", 0.5331, 0.237, 0.9997], ["Ge", 0.7243, 0.0151, 0.0022], ["Si", 0.4962, 0.7682, 0.9997], ["Ge", 0.7729, 0.4714, 0.9987], ["O", 0.3856, 0.4338, 0.6961], ["O", 0.7493, 0.132, 0.7013], ["O", 0.9875, 0.17, 0.6605], ["Hf", 0.4807, 0.8905, 0.7382], ["Hf", 0.3872, 0.8395, 0.5521], ["O", 0.3964, 0.8636, 0.9791], ["O", 0.4046, 0.9732, 0.7909], ["O", 0.821, 0.2803, 0.8593], ["O", 0.0308, 0.63, 0.8046], ["O", 0.7354, 0.4802, 0.9388], ["O", 0.4997, 0.3255, 0.5588], ["Hf", 0.5364, 0.5538, 0.5683], ["O", 0.7258, 0.7437, 0.5068], ["O", 0.2569, 0.1931, 0.5051], ["Si", 0.5019, 0.0097, 0.6343], ["Hf", 0.1529, 0.0914, 0.5463], ["Si", 0.3498, 0.9117, 0.9311], ["O", 0.4893, 0.1135, 0.5969], ["Si", 0.9079, 0.691, 0.6249], ["O", 0.1261, 0.9753, 0.6487], ["O", 0.2621, 0.6356, 0.8209], ["O", 0.1494, 0.4976, 0.6495], ["O", 0.0502, 0.3202, 0.8659], ["O", 0.2039, 0.2478, 0.586], ["Si", 0.5571, 0.2443, 0.5975], ["O", 0.7475, 0.4043, 0.6739], ["Hf", 0.3134, 0.3468, 0.5422], ["O", 0.431, 0.7305, 0.7678], ["O", 0.2265, 0.2628, 0.6802], ["O", 0.6195, 0.571, 0.7353], ["Si", 0.3922, 0.393, 0.9313], ["O", 0.0157, 0.3641, 0.6973], ["O", 0.7547, 0.9997, 0.5477], ["O", 0.5593, 0.2902, 0.7313], ["Si", 0.9985, 0.0358, 0.6384], ["Hf", 0.9469, 0.2312, 0.8135], ["O", 0.9979, 0.9976, 0.9135], ["Hf", 0.4894, 0.0329, 0.8441], ["O", 0.7048, 0.7384, 0.7939], ["O", 0.8692, 0.7801, 0.5854], ["O", 0.6258, 0.134, 0.9835], ["Hf", 0.8541, 0.2806, 0.6956], ["O", 0.7616, 0.9482, 0.9513], ["O", 0.8205, 0.2898, 0.7599], ["Hf", 0.1063, 0.1239, 0.9063], ["O", 0.2447, 0.0127, 0.9425], ["O", 0.5174, 0.2992, 0.6453], ["Si", 0.0946, 0.6045, 0.6842], ["O", 0.6447, 0.9514, 0.8425], ["O", 0.2799, 0.4043, 0.9649], ["O", 0.3785, 0.3637, 0.4735], ["O", 0.6342, 0.9485, 0.6321], ["O", 0.5464, 0.7391, 0.5691], ["O", 0.7703, 0.7141, 0.8978], ["O", 0.1811, 0.8833, 0.7836], ["Hf", 0.7667, 0.6874, 0.7258], ["O", 0.2435, 0.9519, 0.5589], ["O", 0.5197, 0.5585, 0.6395], ["O", 0.5045, 0.6844, 0.8601], ["Hf", 0.5804, 0.4481, 0.6894], ["Hf", 0.7144, 0.832, 0.561], ["O", 0.9414, 0.5262, 0.8743], ["Hf", 0.1145, 0.4879, 0.8438], ["O", 0.7018, 0.2244, 0.5967], ["Hf", 0.8307, 0.1498, 0.5617], ["O", 0.9736, 0.7689, 0.9531], ["O", 0.351, 0.4833, 0.5856], ["O", 0.9512, 0.4884, 0.5066], ["Hf", 0.0938, 0.3164, 0.6364], ["O", 0.2243, 0.684, 0.6923], ["Hf", 0.776, 0.9158, 0.8013], ["O", 0.0409, 0.0565, 0.497], ["O", 0.3976, 0.9147, 0.6223], ["O", 0.4926, 0.3096, 0.9557], ["O", 0.3101, 0.7502, 0.5068], ["O", 0.8359, 0.8591, 0.7374], ["O", 0.8832, 0.9602, 0.6517], ["O", 0.9468, 0.3079, 0.591], ["Hf", 0.8442, 0.6488, 0.8374], ["O", 0.2886, 0.8017, 0.905], ["O", 0.1344, 0.6202, 0.9849], ["O", 0.5746, 0.7061, 0.9612], ["Hf", 0.244, 0.8424, 0.651], ["Si", 0.9882, 0.5438, 0.7622], ["Hf", 0.89, 0.3738, 0.9059], ["Hf", 0.2088, 0.0623, 0.795], ["O", 0.4744, 0.4551, 0.8079], ["O", 0.4883, 0.9434, 0.5109], ["O", 0.5003, 0.5366, 0.5045], ["O", 0.7993, 0.7034, 0.6608], ["O", 0.9866, 0.237, 0.9374], ["O", 0.8266, 0.0913, 0.7992], ["O", 0.8928, 0.3708, 0.9813], ["Hf", 0.675, 0.1779, 0.7668], ["O", 0.8413, 0.5663, 0.7731], ["O", 0.5468, 0.1922, 0.8174], ["O", 0.9956, 0.069, 0.5849], ["O", 0.3625, 0.3278, 0.8852], ["O", 0.4725, 0.0628, 0.6843], ["O", 0.4486, 0.5256, 0.9192], ["Hf", 0.6271, 0.6102, 0.9079], ["O", 0.009, 0.405, 0.7838], ["O", 0.0734, 0.0973, 0.8397], ["O", 0.9232, 0.5555, 0.6054], ["O", 0.8087, 0.2628, 0.512], ["Hf", 0.4048, 0.2396, 0.6974], ["Hf", 0.7383, 0.9522, 0.69], ["Hf", 0.8749, 0.8658, 0.9139], ["O", 0.1392, 0.5359, 0.7379], ["O", 0.6895, 0.5464, 0.8463], ["Hf", 0.5605, 0.6077, 0.8015], ["O", 0.8904, 0.8344, 0.8434], ["O", 0.2019, 0.534, 0.8957], ["O", 0.0848, 0.182, 0.7636], ["Hf", 0.3891, 0.3049, 0.8213], ["O", 0.892, 0.8807, 0.4714], ["O", 0.6254, 0.1198, 0.4767], ["Hf", 0.3334, 0.6454, 0.8812], ["Hf", 0.3353, 0.5566, 0.6438], ["O", 0.3223, 0.8749, 0.7086], ["O", 0.0448, 0.7136, 0.6473], ["O", 0.6196, 0.8086, 0.7074], ["Hf", 0.865, 0.4457, 0.5601], ["O", 0.3074, 0.7134, 0.6099], ["O", 0.4529, 0.978, 0.9044], ["O", 0.6356, 0.9999, 0.7538], ["O", 0.3218, 0.2132, 0.7583], ["O", 0.2301, 0.384, 0.8045], ["Hf", 0.2477, 0.7293, 0.7651], ["O", 0.1778, 0.4398, 0.5195], ["O", 0.1215, 0.1531, 0.9844], ["Hf", 0.1622, 0.3342, 0.743], ["O", 0.6977, 0.4973, 0.5666], ["O", 0.9626, 0.61, 0.7123], ["O", 0.1151, 0.6331, 0.4729], ["O", 0.3103, 0.126, 0.8442]]}, "definitions": "The barrier for holes is the channel's valence edge less the insulator's, and that for electrons is the insulator's conduction edge less the channel's. By our own rule, the glass's valence edge passes over one filled level for every 20 anions, which in oxides usually puts it 0.2 to 0.7 eV under the highest, and with nitrogen can put it further. Its conduction edge passes over up to as many empty levels that are spread over fewer than ten atoms.", "run_times": ["r²SCAN and HSE06 on the channel's crystal in our DFT code (8 atoms): 40 s on 16 vCPUs (AMD EPYC).", "melt, quench and vibrations of the glass with PET-MAD, 6 runs (105 atoms): 2,193 to 2,435 s each on 4 vCPUs (AMD EPYC).", "r²SCAN relaxation of the glass in our DFT code, 6 runs (105 atoms): 224 to 977 s each on 16 vCPUs (AMD EPYC, Intel Xeon).", "levels of the glass in our DFT code, once with HSE06 and twice with dielectric-dependent PBE0, 6 runs (105 atoms): 405 to 776 s each on 16 vCPUs (AMD EPYC, Intel Xeon).", "melt and quench of the insulator on the channel with PET-MAD, 10 runs (224 atoms): 517 to 1,326 s each on 16 vCPUs (AMD EPYC, Intel Xeon).", "r²SCAN relaxation of the stack in our DFT code, 10 runs (224 atoms): 191 to 578 s each on 16 vCPUs (AMD EPYC, Intel Xeon)."]}